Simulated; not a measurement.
{"formula": "Ba3Rh4Zn4", "space_group": "I-43m", "property": "plasma frequency and Fermi velocity", "method": {"name": "r²SCAN", "program": "The DFT code and BoltzTraP2 26.3.1", "known_error": "In our tests on 28 metals, its plasma frequencies missed the measured ones by 13% in the median and were mostly too high, most of all in the magnets Fe and FeSn, at 1.7 and 2.6 times the measured."}, "notes": ["BoltzTraP2 interpolated the bands from 1540 irreducible k-points. The sums over the Fermi surface are at 300 K, without spin–orbit coupling. The plasma frequency is Drude's, unscreened. All electrons are taken to have one mean free path λ, which isn't calculated. Correlations that make electrons heavier are left out."], "caution": "Some of these results are doubtful; see the notes after them.", "structure": {"cell": {"a": 7.881}, "sites": [["Ba", "6b", 0, 0.5, 0.5], ["Rh", "8c", 0.1231, 0.1231, 0.1231], ["Zn", "8c", 0.3077, 0.3077, 0.3077]], "relaxed_in": "r²SCAN", "starting_structure": "a calculated one from the Open Quantum Materials Database"}, "values": {"plasma_frequency_eV": 0.48, "rms_fermi_velocity_1e5_m_per_s": 2.19, "resistivity_times_mean_free_path_1e-16_ohm_m2": 544}, "ground_state": {"method": "r²SCAN", "program": "dft", "energy_above_hull_meV_per_atom": 0, "magnetic_order": "none"}, "notes_on_the_results": {"notes": ["On their own k-mesh, these sums have 0.041 states per eV and atom at the Fermi level.", "In this method it has few carriers, whose number rests on a slight overlap of the bands, so these figures are only rough.", "The remaining notes are on the crystal's structure and ground state.", "The ground state's bands, in r²SCAN, touch or overlap only slightly, and that functional can close a real gap."]}, "run_times": {"this_property": ["r²SCAN single point with band energies, 2 runs (11 atoms, 6×6×6 k-mesh): 17 s (bands at 20 k-points) and 27 s (bands at 47 k-points) on 4 vCPUs (AMD EPYC).", "r²SCAN single point with band energies, 10 runs (11 atoms, 6×6×6 k-mesh): from 17 s (bands at 104 k-points) to 46 s (bands at 770 k-points) on 16 vCPUs (AMD EPYC), summing to 5.0 min.", "BoltzTraP2, band interpolation and Boltzmann transport, 6 runs (11 atoms): from 3 s (6 bands, 20 irreducible k-points) to 36 s (9 bands, 1,540 irreducible k-points) on 4 vCPUs (Intel Xeon), summing to 57 s.", "Together these used 86 vCPU-minutes."]}}